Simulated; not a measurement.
{"formula": "Sc3Zr3RuTe2", "space_group": "P-62m", "property": "plasma frequency and Fermi velocity", "method": {"name": "r²SCAN", "program": "The DFT code and BoltzTraP2 26.3.1", "known_error": "In our tests on 28 metals, its plasma frequencies missed the measured ones by 13% in the median and were mostly too high, most of all in the magnets Fe and FeSn, at 1.7 and 2.6 times the measured."}, "notes": ["BoltzTraP2 interpolated the bands from 247 irreducible k-points. The sums over the Fermi surface are at 300 K, without spin–orbit coupling. The plasma frequency is Drude's, unscreened. All electrons are taken to have one mean free path λ, which isn't calculated. Correlations that make electrons heavier are left out."], "values": {"plasma_frequency_eV": 2.47, "rms_fermi_velocity_1e5_m_per_s": 2.46, "resistivity_times_mean_free_path_1e-16_ohm_m2": 21.2, "lowest_plasma_frequency_eV": 1.48, "highest_plasma_frequency_eV": 3.74, "resistivity_times_mean_free_path_along_best_axis_1e-16_ohm_m2": 10.1, "resistivity_times_mean_free_path_along_worst_axis_1e-16_ohm_m2": 47.9}, "structure": {"cell": {"a": 7.881, "c": 3.685}, "sites": [["Sc", "3f", 0.3978, 0, 0], ["Zr", "3g", 0.7553, 0, 0.5], ["Ru", "1a", 0, 0, 0], ["Te", "2d", "1/3", "2/3", 0.5]], "relaxed_in": "r²SCAN", "starting_structure": "a calculated one from the Open Quantum Materials Database"}, "ground_state": {"method": "r²SCAN", "program": "dft", "energy_above_hull_meV_per_atom": 38, "magnetic_order": "none"}, "notes_on_the_results": {"notes": ["The plasma frequency is 1.48 eV in the ab plane and 3.74 along c, with a root mean square of 2.47. On their own k-mesh, these sums have 0.85 states per eV and atom at the Fermi level.", "The resistivity times λ is 47.9 × 10⁻¹⁶ Ω m² in the ab plane and 10.1 along c, with a harmonic mean of 21.2."]}, "run_times": {"this_property": ["r²SCAN single point with band energies (9 atoms, 275 k-points, bands at 49 k-points): 25 s on 4 vCPUs (AMD EPYC).", "r²SCAN single point with band energies, 4 runs (9 atoms, 275 k-points): from 11 s (bands at 120 k-points) to 25 s (bands at 320 k-points) on 16 vCPUs (AMD EPYC), summing to 72 s.", "BoltzTraP2, band interpolation and Boltzmann transport, 3 runs (9 atoms, 7 bands): from 3 s (49 irreducible k-points) to 3 s (247 irreducible k-points) on 4 vCPUs (AMD EPYC), summing to 9 s.", "Together these used 21 vCPU-minutes."]}}